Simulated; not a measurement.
{"formula": "Sc9Sn3N2", "space_group": "P-3m1", "property": "magnetic ground state among collinear orders", "method": {"name": "r²SCAN", "program": "dft", "known_error": "On metals with no moment on V to Ni or in an f shell in our tests, it told rightly whether a magnet has a net moment or is an antiferromagnet in 4 of 7, gave moments to 7 of 18 that have no magnetic order, and made weak magnets' moments several times too large. Its competing phases and elements may have used any of our builds. Put on one zero, their energies agreed within 0.13 meV per atom in nine of ten, but about one magnetic run in fifty ended in another state."}, "notes": ["The moments are spins alone, and a site's is that within a sphere whose radius is about 0.4 of its atom's shortest bond.", "A label such as Sc1 counts that element's sites, in the structure's order.", "The values with spin–orbit coupling rest on a further run, with no atom moved and the spins started along c. All the others leave it out."], "caution": "Some of these results are doubtful; see the notes after them.", "values": {"magnetic_order": "ferromagnetic", "kind_of_order_is_decided_in_this_method": false, "net_moment_μB_per_formula_unit": 4.02, "magnetisation_T": 0.17, "site_moments_μB": {"Sc1": 0.08, "Sc2": 0.26, "Sn1": -0.04, "Sn2": -0.04}, "spin_polarisation_at_fermi_level_percent": -4, "with_spin_orbit": {"sizes_of_spin_moments_μB": {"Sc": {"from": 0.07, "to": 0.26}}, "net_spin_moment_μB_per_formula_unit": 4.01}, "without_it_on_the_same_k_points": {"sizes_of_spin_moments_μB": {"Sc": {"from": 0.07, "to": 0.26}}, "net_spin_moment_μB_per_formula_unit": 4.01}, "list_of_orders": [{"order": "parallel spins", "energy_meV_per_magnetic_atom": 0}, {"order": "spins opposed in none of the Sc2–Sc2 pairs at 3.14 Å and all at 5.43 Å", "energy_meV_per_magnetic_atom": 1.8}, {"order": "spins opposed in 2/3 of the Sc2–Sc2 pairs at 3.14 Å and none at 5.43 Å", "energy_meV_per_magnetic_atom": 4.9}, {"order": "no moments", "energy_meV_per_magnetic_atom": 22}]}, "structure": {"cell": {"a": 6.325, "c": 7.749}, "sites": [["Sc", "3e", 0.5, 0, 0], ["Sc", "6i", 0.1679, 0.8321, 0.3299], ["Sn", "1a", 0, 0, 0], ["Sn", "2d", "1/3", "2/3", 0.6636], ["N", "2d", "1/3", "2/3", 0.1621]], "relaxed_in": "r²SCAN", "starting_structure": "a calculated one from the Alexandria database"}, "ground_state": {"method": "r²SCAN", "program": "dft", "energy_above_hull_meV_per_atom": 17}, "notes_on_the_results": {"notes": ["By their coarse meshes of k-points, the list's energies can be several meV off.", "The polarisation is averaged over about 0.1 eV, and is negative since it favours the minority spin.", "The magnetic order is undecided, since the lowest states are too close to rank with confidence. One of them has opposed spins and no net moment, and the values are for another. DFT often gives a metal weak moments that the real one lacks, so this one's may not be real.", "This is the lowest state found from 14 collinear starts. The list's distances and energies, per magnetic atom, are from rougher runs with fewer k-points, on the structure relaxed from parallel spins. With the two compared states relaxed and with the full k-points, the best other state lies 1.2 meV per magnetic atom higher. The atoms that count as magnetic here are 2/3 of the Sc."]}}